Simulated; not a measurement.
{"formula": "WOF4", "space_group": "P-1", "property": "relaxed structure and ground state", "method": {"name": "optB88-vdW", "program": "VASP 6.6.1", "in_general": "The crystal is relaxed with density functional theory in VASP, a plane-wave PAW code, using optB88-vdW, a nonlocal van der Waals functional, with spin. DFT starts from a learned potential's guess (PET-MAD or PET-OMat) where that lies near the starting structure, and from the starting structure too where the guess goes far. A few collinear magnetic orders are tried wherever a moment survives, and the relaxation keeps the starting symmetry unless such an order lowers it. All this is at 0 K, for perfectly ordered crystals, without zero-point energy, spin–orbit coupling or a Hubbard U. VASP gives the energies, forces and stresses, and our own optimiser moves the atoms and the cell, with the stress corrected for the finite cutoff.", "caveats": ["The real crystal has rings of four W joined through F, with O and F mixed on outer sites. This is an ordered model of it, in P-1."]}, "structure": {"cell": {"a": 5.04, "b": 8.621, "c": 8.651, "alpha": 112.59, "beta": 93.94, "gamma": 94.09}, "sites": [["W", "2i", 0.0209, 0.1964, 0.2765], ["W", "2i", 0.2716, 0.7209, 0.2447], ["O", "2i", 0.1362, 0.1696, 0.09], ["O", "2i", 0.3798, 0.5319, 0.2173], ["F", "2i", 0.0847, 0.3449, 0.8474], ["F", "2i", 0.115, 0.597, 0.6699], ["F", "2i", 0.1315, 0.7745, 0.4612], ["F", "2i", 0.1146, 0.9881, 0.2937], ["F", "2i", 0.3244, 0.3023, 0.4263], ["F", "2i", 0.3251, 0.9123, 0.7916], ["F", "2i", 0.3562, 0.7437, 0.0491], ["F", "2i", 0.431, 0.1308, 0.6346]], "relaxed_in": "optB88-vdW", "starting_structure": "a guess, made by exchanging O and F in an entry of the Crystallography Open Database", "before_relaxation": {"space_group": "P-1", "cell": {"a": 5.15, "b": 8.676, "c": 8.676, "alpha": 112.42, "beta": 93, "gamma": 93}, "sites": [["W", "2i", 0, 0.2059, 0.2941], ["W", "2i", 0.2649, 0.7368, 0.2368], ["O", "2i", 0.1081, 0.1684, 0.1078], ["O", "2i", 0.3448, 0.5554, 0.228], ["F", "2i", 0.0782, 0.3331, 0.8331], ["F", "2i", 0.1081, 0.6078, 0.6684], ["F", "2i", 0.1285, 0.7816, 0.4734], ["F", "2i", 0.1285, 0.9734, 0.2816], ["F", "2i", 0.3103, 0.2844, 0.4224], ["F", "2i", 0.3103, 0.9224, 0.7844], ["F", "2i", 0.3448, 0.728, 0.0554], ["F", "2i", 0.4419, 0.1355, 0.6355]]}}, "values": {"volume_Å3_per_atom": 14.34, "density_g_per_cm3": 5.32, "formation_energy_eV_per_atom": -2.743, "band_gap_eV": 4.31, "least_direct_gap_eV": 4.31, "magnetic_order": "none"}, "notes_on_the_results": {"notes": ["Relaxed WOF₄: space group P-1, 24 atoms in the primitive cell, 14.34 Å³ per atom, 5.32 g/cm³", "Neighbours: W1 and W2 have 1 O at 1.69 Å and 5 F (4 at 1.85 to 1.95 and 1 at 2.37 to 2.38 Å) [WOF₅ octahedron, uneven bonds, angles 78 to 102°]. O1 and O2 have 1 W at 1.69 Å. F1, F2, F5, F6, F7 and F8 have 1 W at 1.85 to 1.87 Å. F3 and F4 have 2 W (1 at 1.95 and 1 at 2.37 to 2.38 Å) (165 to 172° apart).", "The strongest bonds, judged by their lengths, form separate W₄O₄F₁₆ groups, and the shortest contact between those is F–F at 2.72 Å.", "DFT ends in this structure both from the starting structure and from a learned potential's guess.", "Formation energy: −2.743 eV per atom, from bcc W (space group Im-3m), O₂ molecules and F₂ molecules.", "Magnetism: no moments survive from a start with parallel spins.", "Band gap (optB88-vdW): 4.31 eV, direct, at a point near k = (0.44, −0.47, 0.35). The valence bands are as high at the zone-boundary point k = (0.5, −0.5, 0.5), to within 0.01 eV. Here k is in the reciprocal axes of the conventional cell."]}, "run_times": {"this_calculation": ["The learned potential PET-MAD, first guess at the structure, which DFT may not use (24 atoms): 15 s on 4 vCPUs (AMD EPYC).", "VASP, optB88-vdW single point, 2 runs (24 atoms, 16 k-points, spin-polarised, light settings): 19 to 23 min each on 32 vCPUs (AMD EPYC).", "The learned potential PET-OMat, finite-difference Hessian to precondition DFT's relaxation, 3 runs (24 atoms): 12 to 13 s each on 4 vCPUs (AMD EPYC), summing to 37 s.", "VASP, optB88-vdW relaxation, 3 runs (24 atoms): from 15 min (12 k-points, 16 steps) to 33 min (72 k-points, 5 steps) on 32 vCPUs (AMD EPYC), summing to 64 min.", "VASP, optB88-vdW single point with band energies (24 atoms, 36 k-points, bands at 168 k-points): 9.2 min on 32 vCPUs (Intel Xeon).", "Together these used 62 vCPU-hours."]}}